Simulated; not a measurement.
{"formula": "C3H9Cl4SSb", "space_group": "C2/c", "property": "effective masses", "method": {"name": "r²SCAN+rVV10 without spin–orbit coupling or phonons, as the bare bands' conductivity masses, averaged over each edge's carriers at 300 K", "program": "The DFT code and BoltzTraP2 26.3.1", "known_error": "In our tests against HSE06 with spin–orbit coupling, r²SCAN's mean masses were 8% off for the electrons of 12 semiconductors and 13% off for the holes of nine, which were mostly too light."}, "notes": ["A carrier's mass is the harmonic mean over directions.", "The distance to the next band is the least at one k-point, among the states within 0.1 eV of the edge.", "Spin–orbit coupling on its heavy atoms can change the masses markedly.", "Coordinates of k are in the reciprocal axes of the conventional cell.", "The remaining notes are on the crystal's structure and ground state.", "The gap in r²SCAN+rVV10 is typically 20 to 30% too narrow, by our tests.", "With spin–orbit coupling a gap in r²SCAN+rVV10 is usually too narrow, so it needn't be nearer the real one than the gap without."], "caution": "The crystal's structure or ground state is in some doubt; see the notes after the results.", "values": {"electron_mass_mₑ": 2.2, "electron_masses_by_direction_mₑ": {"at 14° from [101]": 1.1, "along b": 3.3, "at 18° from [10−1]": 5.4}, "electron_density_of_states_mass_mₑ": 3.7, "effective_density_of_conduction_states_at_300_K_per_cm3": 1.8e+20, "conduction_bottom_at": "near k = (0.2, 0, −0.26)", "distance_to_the_next_conduction_band_eV": 0.0, "hole_mass_mₑ": 1.7, "hole_masses_by_direction_mₑ": {"along b": 1.1, "along a": 1.2, "along c": 38}, "hole_density_of_states_mass_mₑ": 3.4, "effective_density_of_valence_states_at_300_K_per_cm3": 1.6e+20, "valence_top_at": "Γ", "distance_to_the_next_valence_band_eV": 0.0}, "structure": {"cell": {"a": 12.961, "b": 13.059, "c": 12.114, "beta": 91.28}, "sites": [["Sb", "8f", 0.0419, 0.2142, 0.9286], ["C", "8f", 0.1594, 0.4313, 0.2064], ["C", "8f", 0.1833, 0.0684, 0.2383], ["C", "8f", 0.2341, 0.4383, 0.5473], ["H", "8f", 0.1082, 0.4948, 0.2245], ["H", "8f", 0.1184, 0.1115, 0.2701], ["H", "8f", 0.1269, 0.3822, 0.1419], ["H", "8f", 0.1576, 0.0236, 0.1668], ["H", "8f", 0.1776, 0.3861, 0.2798], ["H", "8f", 0.1783, 0.3839, 0.5787], ["H", "8f", 0.1983, 0.488, 0.4851], ["H", "8f", 0.1982, 0.0998, 0.4849], ["H", "8f", 0.2475, 0.1186, 0.2189], ["S", "8f", 0.2216, 0.0205, 0.8438], ["Cl", "4a", 0, 0, 0], ["Cl", "4c", 0.25, 0.25, 0], ["Cl", "8f", 0.0356, 0.2514, 0.3968], ["Cl", "8f", 0.045, 0.3982, 0.8945], ["Cl", "8f", 0.1292, 0.2051, 0.6755]], "relaxed_in": "r²SCAN+rVV10", "starting_structure": "a measured one from the Crystallography Open Database"}, "ground_state": {"method": "r²SCAN+rVV10", "program": "dft", "energy_above_hull_meV_per_atom": 0, "magnetic_order": "none"}, "notes_on_the_results": {"notes": ["The conduction band comes within 0.02 eV of its bottom at Γ too.", "The remaining notes are on the crystal's structure and ground state.", "The ground state's band edges weren't searched for again with spin–orbit coupling, so its gap with that may be too wide."]}, "run_times": {"this_property": ["r²SCAN+rVV10 single point with band energies, 7 runs (72 atoms, 12 k-points): from 13 s (bands at 2 k-points) to 2.0 min (bands at 254 k-points) on 16 vCPUs (AMD EPYC), summing to 8.5 min.", "BoltzTraP2, band interpolation and Boltzmann transport (72 atoms, 6 bands, 533 irreducible k-points): 20 s on 4 vCPUs (AMD EPYC).", "Together these used 2.3 vCPU-hours."]}}